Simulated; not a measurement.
{"subject": "Diffusion of one Rh adatom on two layers of pseudomorphic Rh on Ir(111)", "series": ["Adatoms on two layers of pseudomorphic Rh on Ir(111), in which the adatom changes", "Rh adatoms on Ir(111), with a pseudomorphic cap beneath them, in which the cap changes"], "substrate": "The cell has Ir₄₈Rh₃₂ and one adatom, in 10.83 × 10.83 Å at 60°, and is 24.4 Å high. It was cut from the fcc crystal (a = 3.830 Å in PBEsol), with close-packed rows along x, and its lowest 32 atoms are held. The added element's arrangement is a chosen model, begun on the sites that continue the metal's own stacking, and wasn't compared with others, such as mixed, clustered or misfitted ones. The clean slab was relaxed in each semilocal method, also from one random shake, which found nothing lower by over 0.02 eV. No other reconstruction was tried, whatever the real face does.", "method": {"PBEsol": "Plane-wave PAW in the DFT code, with a cutoff of 420 eV (the middle of a smooth one), 3 × 3 k-points centred on Γ, Gaussian smearing of 0.15 eV extrapolated to zero, and a dipole correction. Spin is collinear, with a free moment. Each site and saddle is converged to 0.03 eV/Å on DFT's own forces, and each saddle's DFT curvature along its path is negative or nearly zero, unless a doubt says otherwise. Forces had an SCF tolerance of 1e-6 eV an atom, which is looser than the default. Each energy had the default, and the program's search for lower electronic states. In a magnetic slab that search keeps the order of the slab's moments.", "r²SCAN+rVV10": "Converged in the same way at its own lattice constant (+0.1%), with a cutoff of 570 eV. Its points began at PBEsol's, and it had no search of its own for other sites or paths.", "RPBE": "Converged in the same way at its own lattice constant (+1.5%), with a cutoff of 420 eV. Its points began at PBEsol's, and it had no search of its own for other sites or paths.", "search": "The learned potential PET-MAD-S v1.6.0, corrected to this case's 12 PBEsol points, proposed the structures. From 6 unlike places it found 2 sites and traced 2 paths between sites, and 4 exchanges with one surface atom, of which DFT followed the lowest if it came within about 0.6 eV of the hops. Every energy here is DFT's, but which sites a saddle joins, and the stability of each point in other directions, rest on that corrected potential. An exchange that DFT didn't follow can still end far below the adatom's lowest site.", "left_out": "The energies have no zero-point or thermal part, and no spin–orbit coupling. The cell is neutral, and the surface has no defects but those named."}, "known_errors": ["No measurement on a strained, capped, alloyed or partly covered metal was compared. Against 87 measured barriers on flat faces, mostly of metals, r²SCAN+rVV10's median error is 26% (0.08 eV), more often too high than too low, which misses our mark of 20%. Between cases that share an adatom or a substrate and differ by over 0.1 eV, it has the right order in 169 of 186 pairs, with a mean error of 47% of the mean difference. The measurements have errors too, and those of different laboratories sometimes differ severalfold. On the 67 that all three have, the median errors are 25% in r²SCAN+rVV10, 26% in PBEsol and 19% in RPBE.", "Against 26 measured adsorption energies of metal atoms, nearly all on metals, r²SCAN+rVV10's median error is 26% (0.53 eV; always guessing the measured median gives 15%), and it binds too strongly in 21. That misses our mark of 10%.", "A harder search from other starts, begun on another potential, was made for 24 random cases of this sort. It changed none of 31 barriers by over 0.03 eV, and 2 more had a value in only one of the searches. Rearranged structures are only met by chance, and it met one over 0.1 eV below the usual search's lowest in 1 of those cases. In one its lowest site was 1.6 eV (20%) higher.", "In 15 random cases on flat metals, two more layers with a finer k-mesh and more vacuum changed barriers by a mean of 0.01 eV (2% of their mean size) and at most 0.03 eV, and adsorption energies by a mean of 0.04 eV (1% or less of their mean size) and at most 0.14 eV. In 1 case the larger cell gave no barrier. In one more the two cells' lowest sites were unlike structures, 2.8 eV apart.", "In 11 random cases on flat metals, a wider cell changed barriers by a mean of 0.01 eV (3% of their mean size) and at most 0.07 eV, and adsorption energies by a mean of 0.04 eV (1% of their mean size) and at most 0.11 eV. In one more the two cells' lowest sites were unlike structures, 1.1 eV apart."], "meanings": "An adsorption energy is from the clean slab and the free atom, and is negative where the atom binds. A barrier for hopping is the highest saddle on the lowest route that was found from the adatom's lowest site to a copy of it, less that site's energy. A structure counts as rearranged, and not as a site, if an atom of the slab has left its place, or if the adatom lies over 2 Å below where it would touch the slab from above (by covalent radii).", "doubts": ["Some of these results are doubtful; see the notes after them."], "energies_eV": {"barrier for hopping, in the easiest direction": {"PBEsol": 0.258, "r²SCAN+rVV10": 0.236, "RPBE": 0.209}, "adsorption energy": {"PBEsol": -5.132, "r²SCAN+rVV10": -4.387, "RPBE": -3.788}}, "agreement_between_methods": ["The barrier for hopping spans 0.049 eV among these 3 methods, or 21% of their mean size.", "The adsorption energy spans 1.344 eV among these 3 methods, or 30% of their mean size.", "They agree on the sign of each energy that more than one of them gives."], "rates_per_second": {"about": "At 25, 100, 250 and 400 °C, for crossing one copy of that saddle from the site that its barrier counts from, by transition-state theory with no tunnelling or recrossing. Every method takes PBEsol's prefactors, which treat the adatom alone, on a held slab, as a quantum harmonic oscillator. The prefactors haven't been checked against measurements, and an error of 0.1 eV in a barrier changes a rate 49-fold at 25 °C and 5.6-fold at 400 °C.", "hopping, in the easiest direction": {"prefactor": "2.8e12, 2.8e12, 2.8e12, 2.8e12 (from vibrations of 3.2, 3.2 and 5.6 THz at the site, and 3.7 and 5.7 THz across the saddle)", "PBEsol": "1.2e8, 9.1e8, 9.0e9, 3.2e10", "r²SCAN+rVV10": "2.8e8, 1.8e9, 1.5e10, 4.7e10", "RPBE": "8.1e8, 4.2e9, 2.7e10, 7.5e10", "fastest_over_slowest": "6.7, 4.6, 3, 2.3"}}, "routes_in_PBEsol": {"barrier for hopping, in the easiest direction": "Routes of this height span the whole plane. On the corrected potential one of them has 2 moves, of 1.6 and 1.6 Å, and advances by (-1.4, -2.3) Å."}, "sites_and_saddles_in_PBEsol": {"lowest site": {"place": "an hcp hollow (above an atom of the second layer)", "nearest_neighbours_A": "3 Rh at 2.42", "height_over_the_clean_slab's_outermost_atom_A": 1.76, "most_displaced_atom_of_the_slab": "Rh, by 0.15 Å", "adatom's_Bader_charge_e": 0.02, "adatom's_Hirshfeld_moment_muB": 0.0, "change_in_the_work_function_eV": -0.4, "atoms_around_the_adatom_A": "Rh 0.00 0.00 0.00; Rh 1.47 0.85 -1.72; Rh 0.00 -1.70 -1.72; Rh -1.48 0.85 -1.72; Rh 2.71 -1.57 -1.75; Rh 0.00 3.13 -1.75; Rh -2.71 -1.57 -1.75; Rh 0.00 0.00 -3.86"}, "saddle of the hop": {"energy_over_the_lowest_site_eV": 0.258, "place": "a bridge", "nearest_neighbours_A": "2 Rh at 2.38, 1 Rh at 2.83", "height_over_the_clean_slab's_outermost_atom_A": 1.85, "most_displaced_atom_of_the_slab": "Rh, by 0.15 Å", "adatom's_Bader_charge_e": 0.02, "adatom's_Hirshfeld_moment_muB": 0.4, "cell's_moment_muB": 0.87, "change_in_the_work_function_eV": -0.41, "adatom's_rough_share_of_the_motion_along_the_path": 0.95, "atoms_around_the_adatom_A": "Rh 0.00 0.00 0.00; Rh -0.69 1.33 -1.85; Rh 0.81 -1.26 -1.85; Rh -1.90 -1.10 -1.78; Rh 2.06 1.19 -1.80; Rh -0.61 -3.50 -1.85; Rh -3.34 1.23 -1.85; Rh 0.76 0.44 -3.98; Rh 0.76 3.58 -1.85; Rh 3.48 -1.14 -1.85"}, "other site 1": {"energy_over_the_lowest_site_eV": 0.124, "place": "an fcc hollow (above no atom of the second layer)", "nearest_neighbours_A": "3 Rh at 2.44", "height_over_the_clean_slab's_outermost_atom_A": 1.88, "most_displaced_atom_of_the_slab": "Rh, by 0.09 Å", "adatom's_Bader_charge_e": 0.02, "adatom's_Hirshfeld_moment_muB": 0.0, "change_in_the_work_function_eV": -0.41, "atoms_around_the_adatom_A": "Rh 0.00 0.00 0.00; Rh -1.41 -0.82 -1.81; Rh 1.41 -0.82 -1.81; Rh 0.00 1.63 -1.81; Rh 2.72 1.57 -1.86; Rh 0.00 -3.14 -1.86; Rh -2.72 1.57 -1.86"}}, "clean_surface": {"work_function_eV": {"PBEsol": 5.28, "r²SCAN+rVV10": 5.21, "RPBE": 4.96}, "top_layer's_d_band_centre_from_the_Fermi_level_eV": {"PBEsol": {"Rh": -1.76}}, "largest_Hirshfeld_moment_of_an_atom_muB": {"PBEsol": 0.0, "r²SCAN+rVV10": 0.42, "RPBE": 0.0}}, "free_atom": {"moment_muB": {"PBEsol": 3.0, "r²SCAN+rVV10": 3.0, "RPBE": 3.0}}, "notes_on_the_results": {"doubts": ["For the saddle of the hop, other site 1 and clean slab, the program warned in r²SCAN+rVV10 that it couldn't confirm the electronic state as the lowest.", "The methods give the adatom unlike spins at its lowest site, with 0.0 μB in PBEsol, 1.4 μB in r²SCAN+rVV10 and 0.6 μB in RPBE.", "The clean slab is magnetic in r²SCAN+rVV10 (up to 0.42 μB on an atom), but not in PBEsol and RPBE. That magnetism may be an error of the functional, which its values then carry."]}, "run_times": ["r²SCAN+rVV10 relaxation of a bulk metal in the DFT code (1 atoms): 12 s on 8 vCPUs (AMD EPYC).", "r²SCAN+rVV10 relaxation of a clean slab (80 atoms): 1,689 s on 16 vCPUs (AMD EPYC).", "PBEsol relaxation of a bulk metal in the DFT code (1 atoms): 8 s on 8 vCPUs (AMD EPYC).", "PBEsol relaxation of a clean slab, 2 runs (80 atoms): 50 to 298 s each on 16 vCPUs (AMD EPYC).", "search for sites and paths on the learned potential PET-MAD-S v1.6.0 (81 atoms): 232 s on 8 vCPUs (AMD EPYC).", "PBEsol single points that steer the search in the DFT code, 2 runs (81 atoms): 484 to 623 s each on 16 vCPUs (Intel Xeon).", "search for sites and paths on the learned potential PET-MAD-S v1.6.0, corrected to the DFT points so far, 2 runs (81 atoms): 174 to 263 s each on 8 vCPUs (AMD EPYC).", "PBEsol points that settle a minimum, and its search for lower states, in the DFT code, 2 runs (81 atoms): 777 to 814 s each on 16 vCPUs (Intel Xeon).", "PBEsol points that settle a saddle, and its search for lower states, in the DFT code (81 atoms): 809 s on 16 vCPUs (AMD EPYC).", "PBEsol single point of a clean slab, with the search for lower states, in the DFT code (80 atoms): 323 s on 16 vCPUs (AMD EPYC).", "PBEsol states of a free atom in the DFT code (1 atoms): 15 s on 8 vCPUs (AMD EPYC).", "PBEsol single points for the adatom's vibrations in the DFT code, 2 runs (81 atoms): 190 to 465 s each on 16 vCPUs (AMD EPYC).", "r²SCAN+rVV10 single point of a clean slab, with the search for lower states, in the DFT code (80 atoms): 945 s on 16 vCPUs (AMD EPYC).", "r²SCAN+rVV10 states of a free atom in the DFT code (1 atoms): 56 s on 8 vCPUs (AMD EPYC).", "r²SCAN+rVV10 points that settle a minimum, and its search for lower states, in the DFT code, 2 runs (81 atoms): 1,575 to 1,689 s each on 16 vCPUs (AMD EPYC, AMD EPYC 9R45).", "r²SCAN+rVV10 points that settle a saddle, and its search for lower states, in the DFT code (81 atoms): 1,482 s on 16 vCPUs (AMD EPYC).", "RPBE relaxation of a bulk metal in the DFT code (1 atoms): 9 s on 8 vCPUs (AMD EPYC).", "RPBE relaxation of a clean slab, 2 runs (80 atoms): 60 to 336 s each on 16 vCPUs (AMD EPYC).", "RPBE single point of a clean slab, with the search for lower states, in the DFT code (80 atoms): 445 s on 16 vCPUs (AMD EPYC).", "RPBE states of a free atom in the DFT code (1 atoms): 13 s on 8 vCPUs (AMD EPYC).", "RPBE points that settle a minimum, and its search for lower states, in the DFT code, 2 runs (81 atoms): 487 to 703 s each on 16 vCPUs (AMD EPYC, Intel Xeon).", "RPBE points that settle a saddle, and its search for lower states, in the DFT code (81 atoms): 840 s on 16 vCPUs (Intel Xeon)."]}